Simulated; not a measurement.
{"formula": "BaIr2B2", "space_group": "Fddd", "property": "Bader charges", "method": {"name": "r²SCAN, with Bader's analysis of the density", "program": "our DFT code", "known_error": "In our tests on over 100 crystals, our DFT code's and VASP's mean charges of an element differed by 0.01 e in the median, and by about 0.3 e at most, in perchlorates, where our DFT code's match a calculation with all the electrons."}, "notes": ["A Bader charge is not an oxidation state: in a salt it's usually smaller, and in an alloy it also counts how the atoms share the space.", "Our own script averages the atoms' charges, and gives any maximum of the density on a bond between two like atoms of a non-metal or metalloid to those atoms.", "Electrons between the atoms, as in an electride, count as an atom's unless the density has a maximum there.", "The values leave out spin–orbit coupling."], "structure": {"origin_choice": 2, "cell": {"a": 6.222, "b": 9.56, "c": 10.828}, "sites": [["Ba", "8a", 0.125, 0.125, 0.125], ["Ir", "16g", 0.125, 0.125, 0.493], ["B", "16f", 0.125, 0.456, 0.125]], "relaxed_in": "r²SCAN", "starting_structure": "a calculated one from the Open Quantum Materials Database"}, "values": {"mean_charges_e": {"Ba": 1.3, "Ir": -0.69, "B": 0.04}, "mean_basin_volumes_Å3": {"Ba": 22.1, "Ir": 20.1, "B": 9.1}}, "ground_state": {"method": "r²SCAN", "program": "our DFT code", "energy_above_hull_meV_per_atom": 0, "magnetic_order": "none"}, "run_times": {"this_property": ["Our DFT code, r²SCAN single point with Bader charges (10 atoms, 576 k-points): 35 s on 4 vCPUs (AMD EPYC)."]}}